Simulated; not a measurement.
{"property": "core-level binding energies and their shifts (XPS)", "surface": "β-Si₃N₄(0001) with 6.0 NH₂ and 6.0 NH per nm²", "species": "What this step leaves on the surface.", "step": "First ligand exchange, on β-Si₃N₄(0001) with 6.0 NH₂ and 6.0 NH per nm²: VOCl₃ binds at N–H and loses Cl as HCl", "equation": "N–H* + VOCl₃ → N–VOCl₂* + HCl", "notation": "A star marks what is bound to the surface.", "molecules": ["VOCl₃, trichlorooxovanadium", "HCl, hydrogen chloride"], "structure_from": "r²SCAN+rVV10 in our DFT code relaxed it, after a search with a learned potential. In that functional the step's energy is -0.38 eV, where a negative one is downhill. That doesn't show that the step occurs, and the product may have lower forms.", "series": ["Core levels after a step on several surfaces: VOCl₃ binds at X–H and loses Cl as HCl, changing the surface", "Core levels after a step on β-Si₃N₄(0001) with 6.0 NH₂ and 6.0 NH per nm²: MOCl₃ binds at N–H and loses Cl as HCl, changing the central atom M", "Core levels after a step on β-Si₃N₄(0001) with 6.0 NH₂ and 6.0 NH per nm²: VOL₃ binds at N–H and loses L as HL, changing the ligand L", "Core levels after a step on β-Si₃N₄(0001) with 6.0 NH₂ and 6.0 NH per nm²: a precursor of V binds at N–H and loses Cl as HCl, changing the rest of the precursor"], "slab": "The slab was cut from the bulk crystal, with five atomic planes. Its lowest layers are held at the bulk's places, and their cut bonds are capped with H. Its top was annealed with the learned potential PET-MAD-S 1.6, and r²SCAN+rVV10 then chose among several forms. Here its cell has 45 Si, 69 N, 44 H, V, O and 2 Cl in all, on 1.50 nm², which makes 0.67 of the added species per nm². The crystal's own narrow channels run straight through the slab, to its held back.", "definition": "A binding energy is the energy that takes one electron out of that atom's core shell, with the other electrons relaxed and the nuclei held, as in the main line of an X-ray photoelectron spectrum (XPS). It counts from the clean face's vacuum level, with the substrate's own lines held where they are on the clean face, as spectra are aligned in practice. A measured spectrum counts from the sample's Fermi level, and so lies several eV lower, so it's the distances between the lines here, the substrate's included, that compare with one. A shift is this line less the other, so that a positive one is a higher binding energy. Its initial-state part is the change in the depth of the shell's Kohn–Sham level without a hole, and its final-state part is the rest, which is negative where the hole is better screened. Satellites, multiplets and vibrations are left out.", "method": "Plane-wave PAW DFT in VASP 6.6.1, in r²SCAN, HSE06 and PBEsol, all on that one structure, with a cutoff of 450 eV, real-space projectors, Gaussian smearing of 0.05 eV, the Γ point, and the Coulomb kernel cut off across the vacuum. The PAW files are Si_GW, N_GW, H, V_sv, O and Cl_GW. Each energy is the difference of two self-consistent total energies, with and without the hole (ΔSCF). The hole is spherical and has no spin, and the rest of the core is frozen. The runs have no spin. The electron leaves the slab. Our own classical correction turns the thin slab, with a hole in every cell, into a thick solid with one hole. It treats the hole as a charge in a layered dielectric (after Komsa and Pasquarello, Phys. Rev. Lett. 110, 095505, 2013), whose permittivity is the slab's own answer to a field in r²SCAN. With a hole the bands' fillings are held, with few or no empty bands, so VASP's warnings of too few bands and of their order are expected. The energy is minimised until a step gains under 3 meV, or for at most 16 steps (twice, if those still gain over 30), in PBEsol from the ground state's orbitals, and then in each other functional from the last one's. That aims at the state which grows out of the ground state, though where the hole pulls an empty level down, electrons can drift into it. Charges are Bader's, from critic2, and count the hole's own. They're only a rough guide to a shift, since a hole makes its atom's basin swell, and the border between two atoms of one element moves easily. So a species' gain of Bader electrons overstates what the hole draws from the slab, most of all where its atom is bonded to the surface. A bond here is a distance within about 0.4 Å of the sum of two covalent radii.", "scale": "The calculation gives only differences, so each functional is made to match one measured line of each element, which no shift depends on: V 2p3/2 at 512.1 eV from the Fermi level in vanadium (as given by the X-Ray Data Booklet), with HSE06 made to match r²SCAN on VOCl3 gas instead; Cl 2p3/2 at 207.39 eV in HCl gas (as given by Beach, 1985); O 1s at 539.9 eV in H2O gas (as given by Ozaki et al., 2016); N 1s at 405.52 eV in NH3 gas (as given by Jana and Herbert, 2023); Si 2p3/2 at 107.1 eV in SiH4 gas (our estimate from the 107.3 eV that Ozaki et al., 2016 give for Si 2p, which we take for the doublet's centre). ", "known_errors": "Our lab check was on OH, water and small molecules on oxides, half of them on TiO₂. r²SCAN missed 14 measured shifts between two lines of one element in one sample by 0.30 eV on average, or 11% of their mean size (HSE06 by 0.31 eV and PBEsol by 0.29 eV), and by 1.1 at most, and had the right sign in 14 of the 14 of 0.2 eV or more. It missed 4 distances between lines of unlike elements by 0.34 eV on average, or 0.16% (HSE06 by 0.26 eV and PBEsol by 0.53 eV), and by 0.5 at most. That met our own marks. It had no case like this one, with such a species on this sort of substrate, so these values' errors may be larger. A transition metal's own line in a compound is less sure: r²SCAN missed 6 measured shifts of Ti, Cr, Fe and Co between gases by 0.45 eV on average, or 18% (HSE06 by 0.30 eV). The scale of V is set in a metallic crystal, and carries over to other materials less well. On such scales r²SCAN's binding energies of gases were off from measurements by -0.1 to +0.1 eV for Sn, -1.2 to -0.3 eV for Ti, -1.1 to -0.3 eV for Cr, +0.3 to +0.4 eV for Fe and +0.2 to +0.9 eV for Co (at most 0.3%), and no other element was tested. A distance between such a line and another element's has that error too, and shifts between like compounds should be surer. On the molecules by which we chose the PAW files, r²SCAN's shifts differed on average from those of all-electron PySCF, whose whole core relaxes, by 0.21 eV for V (5%; 2 molecules; 0.01 eV in the final-state part alone), 0.09 eV for Cl (3%; 7 molecules; 0.03 eV in the final-state part alone), 0.03 eV for O (2%; 8 molecules; 0.05 eV in the final-state part alone), 0.04 eV for N (1%; 8 molecules; 0.02 eV in the final-state part alone) and 0.18 eV for Si (7%; 6 molecules; 0.11 eV in the final-state part alone). In tests on a few insulators and semiconductors, a line moved by 0.03 eV on average and 0.16 at most with the holes twice as far apart, at the same coverage (21 holes, in PBEsol); by 0.03 eV on average and 0.10 at most with a thicker slab (9 holes, in PBEsol); by 0.01 eV on average and 0.08 at most with a finer k-mesh (15 holes, in PBEsol); by 0.03 eV on average and 0.13 at most with a cutoff of 600 eV and exact projectors (9 holes, in r²SCAN). Between our thin slabs of one compound, the distance of the substrate's own lines from each other varies by up to about 0.4 eV (0.7 in SrTiO₃). No shift of a surface species from a free molecule was checked against measurements, and such a one also has the error of the face's vacuum level. The lines are for this coverage, and include the field of the species in the other cells. In three PBEsol tests outside metals, a quarter of the coverage moved a line by 0.14 to 0.37 eV, or 14 to 27% of the species' change to the vacuum level. A line also depends on its structure: bonds 0.02 Å shorter moved one molecule's Hf 4f by 0.22 eV.", "substrate": {"about": "Its own lines are of a hole on one atom near the clean slab's middle, which is only 4 Å under its outermost atoms, moved by their initial-state shifts to the mean of that element's atoms there.", "binding_energy_eV": {"Si 2p3/2": {"r²SCAN": 104.67, "HSE06": 104.68, "PBEsol": 104.55}, "N 1s": {"r²SCAN": 400.42, "HSE06": 400.44, "PBEsol": 400.55}}, "standard_deviation_of_those_atoms'_levels_in_r²SCAN_eV": {"Si": 0.05, "N": 0.1}, "electronic_permittivity_in_the_slab's_middle_in_r²SCAN": 4.1, "change_of_the_vacuum_level_from_the_clean_face's_in_r²SCAN_eV": 0.92}, "lines": [{"line": "V 2p3/2", "atom": "V1", "which_is": "V in Cl2OV, bonded to O and 2 Cl, and to N of the surface", "atoms_like_it_with_itself": 1, "bond_lengths_ang": {"O": [1.58], "Cl": [2.18, 2.18], "surface N": [1.77]}, "height_over_the_clean_face's_outermost_heavy_atom_ang": 1.7, "rerun": "So r²SCAN and HSE06 were run again from r²SCAN's own ground state, which stops sooner, with less of that transfer, and those are the values here. Where a transfer is real, the first value may be the better one. PBEsol's correction for the images takes the new dipole too. At first r²SCAN gave 519.91 eV.", "doubt": "Its energy was slow to settle, probably as electrons drifted into a level that the hole pulls down. So every functional's value may include some or all of that transfer, and a measured line may be split, or lie higher. ", "binding_energy_eV": {"r²SCAN": 520.26, "HSE06": 520.39, "PBEsol": 519.73}, "shifts": [{"from": "free VOCl3's V bonded to O and 3 Cl", "eV": {"r²SCAN": -4.17, "HSE06": -4.04, "PBEsol": -4.18}, "initial-state_part_in_r²SCAN_eV": -2.19, "final-state_part_in_r²SCAN_eV": -1.98}], "in_r²SCAN": {"bader_charge_without_and_with_the_hole_e": [1.99, 1.66], "species'_gain_of_bader_electrons_with_the_hole": 0.78, "correction_for_the_hole's_images_already_included_eV": 2.06}}, {"line": "Cl 2p3/2", "atom": "Cl2", "which_is": "Cl in Cl2OV, bonded to V", "atoms_like_it_with_itself": 2, "bond_lengths_ang": {"V": [2.18]}, "height_over_the_clean_face's_outermost_heavy_atom_ang": 2.7, "rerun": "So r²SCAN and HSE06 were run again from r²SCAN's own ground state, which stops sooner, with less of that transfer, and those are the values here. Where a transfer is real, the first value may be the better one. PBEsol's correction for the images takes the new dipole too. At first r²SCAN gave 203.07 eV.", "doubt": "Its energy was slow to settle, probably as electrons drifted into a level that the hole pulls down. So every functional's value may include some or all of that transfer, and a measured line may be split, or lie higher. ", "binding_energy_eV": {"r²SCAN": 203.27, "HSE06": 203.38, "PBEsol": 203.21}, "shifts": [{"from": "free VOCl3's Cl bonded to V", "eV": {"r²SCAN": -2.97, "HSE06": -2.88, "PBEsol": -3.03}, "initial-state_part_in_r²SCAN_eV": -1.9, "final-state_part_in_r²SCAN_eV": -1.07}], "in_r²SCAN": {"bader_charge_without_and_with_the_hole_e": [-0.55, 0.09], "species'_gain_of_bader_electrons_with_the_hole": 0.31, "correction_for_the_hole's_images_already_included_eV": 2.35}}, {"line": "O 1s", "atom": "O3", "which_is": "O in Cl2OV, bonded to V", "atoms_like_it_with_itself": 1, "bond_lengths_ang": {"V": [1.58]}, "height_over_the_clean_face's_outermost_heavy_atom_ang": 1.8, "rerun": "So r²SCAN and HSE06 were run again from r²SCAN's own ground state, which stops sooner, with less of that transfer, and those are the values here. Where a transfer is real, the first value may be the better one. PBEsol's correction for the images takes the new dipole too. At first r²SCAN gave 534.77 eV.", "doubt": "Its energy was slow to settle, probably as electrons drifted into a level that the hole pulls down. So every functional's value may include some or all of that transfer, and a measured line may be split, or lie higher. ", "binding_energy_eV": {"r²SCAN": 535.02, "HSE06": 535.21, "PBEsol": 535.03}, "shifts": [{"from": "free VOCl3's O bonded to V", "eV": {"r²SCAN": -3.44, "HSE06": -3.38, "PBEsol": -3.48}, "initial-state_part_in_r²SCAN_eV": -1.94, "final-state_part_in_r²SCAN_eV": -1.5}], "in_r²SCAN": {"bader_charge_without_and_with_the_hole_e": [-0.76, -0.51], "species'_gain_of_bader_electrons_with_the_hole": 0.48, "correction_for_the_hole's_images_already_included_eV": 2.19}}, {"line": "N 1s", "atom": "N4", "which_is": "surface N bonded to H and Si, and to V of the species", "atoms_like_it_with_itself": 1, "bond_lengths_ang": {"H": [1.05], "Si": [1.76], "species V": [1.77]}, "hydrogen_bonds": ["donated to N, 1.79 Å from the H"], "height_over_the_clean_face's_outermost_heavy_atom_ang": 0.0, "rerun": "So r²SCAN and HSE06 were run again from r²SCAN's own ground state, which stops sooner, with less of that transfer, and those are the values here. Where a transfer is real, the first value may be the better one. PBEsol's correction for the images takes the new dipole too. At first r²SCAN gave 401.43 eV.", "doubt": "Its energy was slow to settle, probably as electrons drifted into a level that the hole pulls down. So every functional's value may include some or all of that transfer, and a measured line may be split, or lie higher. ", "binding_energy_eV": {"r²SCAN": 401.63, "HSE06": 401.77, "PBEsol": 401.68}, "shifts": [{"from": "the substrate's own line", "eV": {"r²SCAN": 1.21, "HSE06": 1.33, "PBEsol": 1.13}, "initial-state_part_in_r²SCAN_eV": 1.52, "final-state_part_in_r²SCAN_eV": -0.31}], "in_r²SCAN": {"bader_charge_without_and_with_the_hole_e": [-1.55, -1.35], "correction_for_the_hole's_images_already_included_eV": 2.17}}], "agreement_of_the_functionals": {"shifts_whose_sign_they_agree_on": 4, "shifts_whose_sign_they_disagree_on": 0, "their_mean_span": "0.15 eV, or 5% of the shifts' mean size"}, "clean_face's_top_atoms'_binding_energies_in_r²SCAN_eV": ["N bonded to 2 H and Si, 0.0 Å deep: 402.16", "N bonded to H and 2 Si, 1.5 Å deep: 400.95", "N bonded to 3 Si, 1.2 Å deep: 400.59", "N bonded to 3 Si, 2.9 Å deep: 400.64"], "structure": {"about": "In Å, with z along the outward normal. The atoms with lines are numbered, and the rest of the species and the slab's nearest atoms follow.", "cell_ang": [[13.158, 0.0, 0.0], [-6.579, 11.395, 0.0], [0.0, 0.0, 22.0]], "atoms": ["V1 0.00 0.00 0.00", "Cl2 -1.73 -0.84 1.04", "O3 0.06 1.57 0.16", "N4 -0.21 -0.29 -1.73", "Cl 1.88 -0.93 0.61", "H -0.26 -1.31 -2.00", "Si -0.60 0.68 -3.14", "H 1.70 3.03 -0.83", "H -1.47 3.16 -0.85", "H 2.21 0.26 -2.41", "N 0.08 -2.63 -3.15", "N -2.29 0.86 -3.18", "N 0.07 2.24 -2.96", "N -0.18 -0.20 -4.57", "H 0.89 -2.80 -2.55", "H -3.39 -0.26 -1.50", "H -2.63 1.53 -2.49", "N 2.43 0.89 -3.18", "Si 0.55 -1.77 -4.57", "H 4.01 0.51 -1.45", "N 2.19 3.34 -1.66", "N -1.96 3.49 -1.67", "H 5.07 -0.62 -0.85"]}, "run_times": ["the ground state of a slab in VASP, in PBEsol and then r²SCAN and then HSE06, with its answer to a field (162 atoms): 1,694 s on 16 vCPUs (AMD EPYC).", "a core hole of a slab in VASP, in PBEsol and then r²SCAN and then HSE06, 4 runs (162 atoms): 1,314 to 1,750 s each on 16 vCPUs (AMD EPYC, Intel Xeon).", "a core hole of a slab in VASP, in r²SCAN and then HSE06, 4 runs (162 atoms): 1,188 to 2,128 s each on 16 vCPUs (AMD EPYC, Intel Xeon)."]}